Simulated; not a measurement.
{"material": "amorphous SiO₂/largely crystalline HfO₂ with an oxide layer of U, at 10.9×10¹⁴ cations/cm²", "family": "thinner and thicker dipole layers between amorphous silica and largely crystalline hafnia", "design": {"dopant": "U", "codopant": null, "share": 50, "cations": 12}, "added_cations_1e14_per_cm2": {"U": 10.88}, "method": "Learned potentials made this structure. NEP89 quenched the two films, and PET-MAD relaxed them, and then, with every mass set to 25 u, melted the middle of the stack at 5000 K, held it at 3200 K for 4.5 ps, cooled it to 1400 K in 9 ps and then to 100 K, and relaxed it. r²SCAN at 500 eV (PAW, Γ point, dipole correction) then relaxed it for up to 12 steps, towards 0.12 eV/Å. Atoms tagged 0 stayed where the potentials put them, and those tagged 2 moved as one body. The undoped stacks' and crystalline oxides' values were calculated beforehand in the DFT code, with the same PAW files. A threshold shift is the vacuum step of a blank, which is the same stack with a layer of HfO₂, less this stack's. The blank's layer has as many cations as this one. What HSE06 adds to the blank is taken from a blank with eight. No cell was tested for whether bonds still join the silica to the hafnia.", "check_against_measurements": "At this dose the method failed its check. With La, Al and Y, mean shifts from the blank were 0.37 V off, where predicting no shift gives 0.29, though the three came out in the measured order. From the stack with no layer, which wasn't the check's zero, they were 0.20 V off. The measured values were interpolated or scaled from other doses, and the other elements and quantities are unchecked at this one. No measured shift was compared for U.", "limits": "There is no silicon channel, gate metal or fixed charge, and the layer was put at the interface by hand. The potentials have no explicit long-range electrostatics. PET-MAD's energies favour large dipoles more than r²SCAN's do, so it probably exaggerates differences between layers. The slab's free faces can set its gap. The melt's height is fixed by an assumed volume for each oxide, which the added thickness mostly repeats.", "note": "This is one small glass. Its step scatters from glass to glass by 0.6 to 1.2 V, depending on the layer, so only the mean of many is a prediction. A state's shares are as the DFT code divides it among the atoms, and another division would give other shares.", "zero_of_the_shifts": "The blank only adds HfO₂ to HfO₂, which should shift nothing, yet its vacuum step lies 0.41 ± 0.05 V from that of the stack with no layer, for an unknown cause. So the zero of these shifts is unsure by about that much, and those from the blank were mostly more negative than the measured ones. This layer's mean shift is negative from the blank and positive from the stack with no layer, so the calculation doesn't show which way it moves a threshold.", "threshold_shift_of_all_cells_V": {"mean": -0.301, "standard_error": 0.068, "cells": 117, "mean_from_the_stack_with_no_layer": 0.096}, "r2SCAN": {"vacuum_step_hafnia_less_silica_eV": -1.465, "slab_gap_eV": 1.363, "highest_filled_state_shares": {"O": 0.95, "Si": 0.0, "Hf": 0.05, "U": 0.0}, "lowest_empty_state_shares": {"O": 0.1, "Si": 0.0, "Hf": 0.0, "U": 0.9}, "threshold_shift_V": -0.192, "largest_force_left_eV_per_angstrom": 0.724, "dopants": {"U": {"effective_coordination_number": 4.21, "oxygen_bond_angstrom": 1.991, "share_of_its_oxygens_on_Si": 0.18, "share_of_its_oxygens_on_Hf": 0.31}}, "Si_O_Si_bridges": 39, "oxygens_on_one_Si": 18, "O_O_bonds": 0}, "structure_from_the_learned_potentials": {"cell_angstrom": [10.5, 10.5, 33.0], "elements": "O O O O O O O O Si O Si O O O Si O Si O O Si O Si O O Si Si Si O O O Si O O O Si O Si O O O Si O O O O O O O O Si Si Si Si O Si O O O O Si O O Si O Si O Si O O O Si Si Hf O O Hf Hf O O O O Hf O O O O O Hf O Hf O O O O Hf O O Hf O Hf O Hf O O O O O O Hf O O O O Hf Hf Hf O Hf O O Hf O O O Hf O Hf O O O Hf Hf O O Hf O Hf O O O Hf O Hf O U U O O O O U O O U O O U O O O O O U O U O O U U O O O O O U O O O O U O O O U O O O O O O O O", "tags": "001010101101101100101000000111100101010101101000101000101111001110101011212122221212212111121121211212122211222212112122112122122122112111121211111111111111111111111111111111111111111111111111", "positions_angstrom": [[5.346, 7.885, 5.65], [6.791, 5.822, 6.051], [7.92, 10.112, 10.583], [0.037, 2.566, 6.866], [1.226, 1.24, 14.501], [3.437, 4.273, 8.285], [9.917, 6.448, 12.11], [1.665, 0.792, 5.898], [6.523, 9.625, 11.18], [7.168, 2.022, 10.028], [1.586, 2.216, 6.66], [7.169, 4.897, 9.986], [1.581, 9.995, 9.964], [2.336, 8.826, 7.397], [8.182, 0.835, 9.571], [1.932, 3.413, 10.255], [7.77, 0.373, 6.499], [4.191, 5.452, 6.027], [3.799, 3.97, 18.048], [1.474, 7.513, 7.873], [3.933, 6.323, 14.671], [8.383, 5.905, 6.32], [7.542, 0.557, 8.095], [5.347, 9.317, 7.847], [9.937, 8.491, 6.11], [5.214, 8.133, 8.961], [2.143, 9.734, 6.036], [0.375, 3.941, 12.294], [6.017, 2.273, 16.672], [3.83, 8.498, 9.732], [0.394, 0.223, 10.835], [5.153, 6.782, 8.046], [8.458, 3.424, 8.186], [1.823, 3.519, 21.655], [2.932, 2.97, 9.1], [5.48, 0.406, 11.123], [5.375, 6.476, 6.449], [6.663, 9.104, 12.698], [8.534, 5.994, 7.946], [2.119, 8.249, 11.834], [9.028, 3.075, 6.688], [4.287, 8.84, 14.295], [9.801, 4.867, 10.025], [8.937, 9.77, 6.2], [4.167, 6.837, 11.933], [9.098, 7.178, 5.574], [3.725, 9.862, 5.595], [1.899, 6.135, 7.093], [9.804, 0.947, 9.779], [8.52, 4.809, 9.056], [5.1, 5.033, 18.182], [2.922, 4.879, 6.854], [5.168, 9.394, 6.218], [10.449, 7.977, 7.565], [10.258, 6.517, 21.648], [0.84, 8.941, 5.331], [6.23, 8.309, 10.207], [1.067, 1.44, 11.683], [10.328, 9.612, 11.865], [1.563, 2.972, 11.774], [6.382, 10.398, 5.785], [2.355, 1.893, 8.047], [2.326, 8.565, 10.28], [4.312, 2.299, 9.735], [0.203, 9.144, 17.67], [8.192, 1.866, 5.991], [5.638, 1.975, 10.623], [2.261, 3.598, 6.063], [1.589, 7.352, 9.456], [8.988, 4.465, 5.836], [9.747, 4.909, 11.668], [6.9, 4.427, 11.548], [3.9, 2.455, 27.243], [1.048, 3.864, 19.204], [2.611, 4.208, 27.613], [5.14, 7.253, 20.846], [1.235, 4.207, 26.144], [0.112, 9.457, 25.847], [7.892, 5.95, 25.653], [7.887, 9.452, 25.652], [6.514, 10.148, 15.792], [3.897, 9.455, 27.244], [3.478, 3.403, 15.447], [5.366, 5.956, 25.846], [5.051, 7.705, 27.665], [6.782, 4.098, 23.882], [2.638, 9.455, 25.661], [1.63, 8.166, 19.822], [1.432, 7.728, 24.051], [0.47, 7.96, 12.836], [8.424, 2.608, 19.574], [7.856, 7.704, 27.605], [4.036, 10.272, 22.478], [7.579, 4.263, 15.758], [1.234, 7.708, 26.145], [6.636, 7.625, 24.078], [2.606, 0.705, 27.615], [2.744, 4.791, 20.201], [7.637, 8.021, 16.884], [3.902, 5.955, 27.241], [9.712, 5.253, 20.758], [6.486, 4.207, 26.139], [6.382, 7.596, 19.244], [10.297, 7.708, 27.669], [5.053, 4.206, 27.666], [2.608, 7.708, 27.617], [7.572, 0.189, 18.322], [3.815, 5.74, 21.781], [9.145, 9.455, 27.236], [2.642, 5.959, 25.66], [0.115, 2.457, 25.848], [5.361, 9.457, 25.849], [3.933, 7.927, 23.479], [9.147, 2.456, 27.237], [2.393, 9.428, 23.42], [10.017, 10.054, 21.139], [5.048, 0.706, 27.668], [2.37, 2.745, 23.557], [7.855, 0.708, 27.601], [10.295, 0.706, 27.665], [5.587, 9.268, 23.395], [6.718, 7.362, 14.637], [7.858, 4.208, 27.614], [5.195, 9.992, 19.504], [6.478, 0.707, 26.136], [7.889, 2.464, 25.653], [7.587, 5.995, 23.516], [0.118, 5.958, 25.852], [10.3, 4.205, 27.667], [3.114, 1.188, 19.753], [1.232, 0.707, 26.143], [9.147, 5.954, 27.239], [6.431, 0.571, 24.016], [6.407, 2.269, 21.783], [6.481, 7.707, 26.135], [9.262, 3.102, 22.451], [2.622, 6.09, 23.513], [4.343, 3.518, 20.627], [10.099, 10.014, 16.482], [2.64, 2.453, 25.662], [5.17, 4.124, 22.416], [5.363, 2.457, 25.848], [7.754, 1.903, 23.218], [1.339, 4.4, 24.069], [7.287, 2.428, 18.07], [7.946, 9.499, 14.829], [9.37, 6.528, 22.981], [6.4, 5.62, 12.503], [1.644, 0.811, 23.947], [0.705, 3.939, 15.803], [10.304, 3.298, 20.744], [6.371, 5.792, 21.907], [5.81, 3.213, 11.686], [0.033, 1.685, 15.734], [1.314, 9.495, 21.712], [8.711, 0.369, 22.386], [0.361, 5.565, 17.326], [6.229, 8.722, 21.69], [1.819, 1.795, 17.196], [8.39, 4.134, 12.123], [1.863, 8.896, 17.746], [0.238, 1.402, 20.761], [2.469, 4.673, 14.503], [4.091, 2.223, 22.729], [3.746, 1.959, 17.377], [0.056, 9.776, 19.177], [10.242, 7.594, 17.844], [6.248, 9.215, 18.092], [3.096, 8.299, 15.819], [10.098, 7.899, 20.817], [2.731, 3.315, 12.827], [8.784, 0.821, 14.603], [1.728, 6.3, 19.173], [4.493, 8.133, 17.084], [5.316, 7.23, 13.239], [1.369, 6.274, 21.8], [1.956, 6.178, 16.443], [1.576, 8.501, 14.713], [9.338, 2.234, 17.041], [7.589, 5.995, 16.328], [4.437, 5.906, 19.352], [1.473, 6.004, 13.703], [9.185, 5.018, 17.944], [4.613, 1.319, 20.876], [4.013, 0.218, 16.749], [5.532, 5.815, 16.834], [5.435, 1.904, 18.992], [9.332, 8.514, 14.11], [6.521, 4.363, 18.566], [9.455, 6.223, 15.72], [3.851, 4.387, 23.869], [3.418, 8.194, 20.484]]}, "structure_after_r2SCAN": {"cell_angstrom": [10.5, 10.5, 33.0], "elements": "O O O O O O O O Si O Si O O O Si O Si O O Si O Si O O Si Si Si O O O Si O O O Si O Si O O O Si O O O O O O O O Si Si Si Si O Si O O O O Si O O Si O Si O Si O O O Si Si Hf O O Hf Hf O O O O Hf O O O O O Hf O Hf O O O O Hf O O Hf O Hf O Hf O O O O O O Hf O O O O Hf Hf Hf O Hf O O Hf O O O Hf O Hf O O O Hf Hf O O Hf O Hf O O O Hf O Hf O U U O O O O U O O U O O U O O O O O U O U O O U U O O O O O U O O O O U O O O U O O O O O O O O", "tags": "001010101101101100101000000111100101010101101000101000101111001110101011212122221212212111121121211212122211222212112122112122122122112111121211111111111111111111111111111111111111111111111111", "positions_angstrom": [[5.346, 7.885, 5.65], [6.791, 5.822, 6.051], [7.856, 10.103, 10.636], [0.037, 2.566, 6.866], [0.782, 1.247, 14.516], [3.437, 4.273, 8.285], [9.798, 6.46, 12.043], [1.665, 0.792, 5.898], [6.454, 9.591, 11.205], [7.132, 1.996, 10.03], [1.586, 2.216, 6.66], [7.174, 4.887, 9.998], [1.568, 9.974, 9.99], [2.336, 8.826, 7.397], [8.139, 0.799, 9.584], [1.9, 3.415, 10.233], [7.77, 0.373, 6.499], [4.191, 5.452, 6.027], [3.25, 3.861, 18.021], [1.474, 7.513, 7.873], [3.72, 5.894, 14.469], [8.383, 5.905, 6.32], [7.542, 0.557, 8.095], [5.347, 9.317, 7.847], [9.937, 8.491, 6.11], [5.214, 8.133, 8.961], [2.143, 9.734, 6.036], [0.386, 3.987, 12.32], [5.213, 1.992, 16.546], [3.831, 8.492, 9.774], [0.36, 0.221, 10.806], [5.153, 6.782, 8.046], [8.458, 3.424, 8.186], [1.153, 3.594, 21.49], [2.932, 2.97, 9.1], [5.437, 0.389, 11.151], [5.375, 6.476, 6.449], [6.466, 9.017, 12.725], [8.534, 5.994, 7.946], [2.054, 8.196, 11.854], [9.028, 3.075, 6.688], [3.864, 8.55, 14.196], [9.799, 4.811, 10.032], [8.937, 9.77, 6.2], [4.017, 6.473, 11.762], [9.098, 7.178, 5.574], [3.725, 9.862, 5.595], [1.899, 6.135, 7.093], [9.76, 0.912, 9.766], [8.52, 4.809, 9.056], [4.558, 4.885, 18.119], [2.922, 4.879, 6.854], [5.168, 9.394, 6.218], [10.449, 7.977, 7.565], [9.428, 6.621, 21.581], [0.84, 8.941, 5.331], [6.22, 8.283, 10.215], [1.0, 1.449, 11.663], [10.249, 9.633, 11.831], [1.527, 2.96, 11.733], [6.382, 10.398, 5.785], [2.355, 1.893, 8.047], [2.311, 8.537, 10.301], [4.287, 2.292, 9.761], [-0.181, 8.984, 17.572], [8.192, 1.866, 5.991], [5.61, 1.95, 10.635], [2.261, 3.598, 6.063], [1.588, 7.338, 9.456], [8.988, 4.465, 5.836], [9.709, 4.908, 11.659], [6.892, 4.392, 11.539], [3.149, 2.52, 27.162], [0.479, 3.781, 18.995], [1.86, 4.273, 27.532], [4.529, 7.263, 20.709], [0.483, 4.272, 26.062], [-0.639, 9.522, 25.765], [7.141, 6.015, 25.571], [7.136, 9.517, 25.57], [6.198, 9.996, 15.703], [3.146, 9.52, 27.162], [2.959, 3.212, 15.452], [4.614, 6.021, 25.764], [4.3, 7.77, 27.583], [6.039, 4.133, 23.778], [1.887, 9.52, 25.579], [1.021, 7.992, 20.0], [0.676, 7.785, 23.998], [0.326, 7.988, 12.779], [7.81, 2.599, 19.534], [7.105, 7.768, 27.523], [3.27, 10.358, 22.55], [7.051, 3.847, 15.981], [0.483, 7.773, 26.063], [5.912, 7.69, 23.97], [1.855, 0.77, 27.533], [2.252, 4.557, 19.909], [7.287, 7.984, 16.91], [3.151, 6.02, 27.16], [9.148, 5.292, 20.651], [5.734, 4.271, 26.057], [5.948, 7.472, 19.25], [9.546, 7.772, 27.587], [4.302, 4.27, 27.584], [1.857, 7.773, 27.535], [7.091, 0.27, 18.319], [3.009, 5.709, 21.584], [8.394, 9.52, 27.154], [1.891, 6.024, 25.578], [-0.636, 2.522, 25.766], [4.61, 9.522, 25.767], [3.174, 7.942, 23.391], [8.396, 2.521, 27.155], [1.627, 9.501, 23.406], [9.314, 10.032, 21.018], [4.297, 0.771, 27.586], [1.672, 2.812, 23.481], [7.104, 0.773, 27.519], [9.544, 0.771, 27.583], [4.835, 9.306, 23.339], [6.361, 7.182, 14.67], [7.107, 4.273, 27.532], [4.614, 9.786, 18.923], [5.727, 0.772, 26.054], [7.138, 2.529, 25.571], [6.844, 6.024, 23.491], [-0.634, 6.023, 25.77], [9.548, 4.269, 27.585], [2.558, 1.051, 20.059], [0.481, 0.772, 26.061], [8.396, 6.019, 27.157], [5.737, 0.609, 23.917], [5.814, 2.132, 21.696], [5.73, 7.772, 26.053], [8.617, 3.086, 22.315], [1.86, 6.185, 23.39], [3.858, 3.455, 20.556], [9.644, 9.916, 16.457], [1.889, 2.518, 25.58], [4.413, 4.213, 22.382], [4.611, 2.522, 25.766], [7.164, 1.877, 23.197], [0.603, 4.458, 23.938], [6.702, 2.258, 18.002], [7.647, 9.318, 14.76], [8.662, 6.375, 22.968], [6.37, 5.596, 12.479], [0.887, 0.901, 23.853], [0.244, 3.893, 15.739], [9.663, 3.308, 20.594], [5.612, 5.898, 21.874], [5.808, 3.184, 11.7], [-0.435, 1.596, 15.752], [0.548, 9.455, 21.68], [8.117, 0.356, 22.378], [-0.034, 5.433, 17.271], [5.379, 8.93, 21.535], [1.362, 1.638, 17.258], [8.377, 4.1, 12.145], [1.451, 8.739, 17.555], [-0.476, 1.406, 20.55], [2.067, 4.594, 14.424], [3.442, 2.324, 22.702], [3.279, 1.777, 17.075], [-0.307, 9.518, 19.119], [9.798, 7.441, 17.587], [5.912, 8.97, 17.912], [2.662, 8.334, 15.772], [8.972, 7.99, 20.845], [2.681, 3.296, 12.807], [8.444, 0.691, 14.544], [1.213, 6.199, 19.103], [4.1, 7.99, 16.936], [5.02, 7.007, 13.139], [0.569, 6.75, 21.655], [1.587, 6.024, 16.383], [1.159, 8.656, 14.667], [8.855, 2.093, 17.055], [7.11, 5.697, 16.266], [3.933, 5.857, 19.226], [1.204, 6.112, 13.756], [8.724, 4.982, 17.874], [4.127, 1.281, 20.928], [3.27, 0.028, 16.252], [5.094, 5.619, 16.764], [4.871, 1.776, 18.935], [9.041, 8.4, 14.0], [5.97, 4.175, 18.522], [8.832, 5.941, 15.532], [3.106, 4.507, 23.802], [2.834, 8.276, 20.378]]}, "run_times": ["melt and quench of 2 cells with the learned potential PET-MAD, 64 runs (192 atoms): 3,184 to 7,906 s each on 4 vCPUs (AMD EPYC, Intel Xeon).", "r²SCAN relaxation, 128 runs (192 atoms): 1,016 to 10,690 s each on 16 vCPUs (AMD EPYC, Intel Xeon).", "HSE06 single point, 4 runs (192 atoms): 844 to 1,442 s each on 16 vCPUs (AMD EPYC)."]}